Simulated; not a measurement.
{"formula": "NaFe(SO4)F·2H2O", "space_group": "P2_1/m", "property": "surface energy and band edges", "of": {"face": "(1 0 0)", "termination": "2 H, with Na at 0.31 Å beneath it as cut"}, "method": {"name": "r²SCAN+U (U = 2.5 eV on Fe) on a slab, with HSE06 for the band edges that are marked so", "program": "dft", "known_error": "Magnets with a gap are untested, and on ten faces of other crystals ionisation energies were on average 0.8 eV too low in r²SCAN and 0.4 eV off in HSE06, and up to 1.7 and 1.1 too low. No slab in those tests had a U."}, "notes": ["The slab was started in the crystal's magnetic order, and no other was tried at the face.", "The moments are sizes, for each element's outermost atoms, however deep those lie. Each is within a sphere whose radius is about 0.4 of its atom's shortest bond, so a change in that bond at the face changes the value by that alone.", "The cut breaks 15.0 Na–O (2.42 to 3.05 Å) bonds per nm², besides 7.5 H···O (1.81 Å) hydrogen bonds, for the two new faces together.", "In the slab's middle, the orbitals that have a U started from the crystal's own filling. Near its faces they went on from a thinner slab's, which had started from that too. The free atoms were slightly shaken. The outer ions' other fillings weren't searched, and one may lie lower.", "The slab is bare and stoichiometric. A learned potential (PET-OMat) chose its cut and starting positions, from which r²SCAN+U relaxed it, with its middle held. A reconstruction may have been missed.", "The remaining notes are on the crystal's structure and ground state.", "In our tests on oxides, the gap in r²SCAN with a U missed measured ones by 0.5 eV on average, and was about as often too wide as too narrow.", "r²SCAN+U can choose the wrong magnetic order, or give one to a crystal that really has none."], "caution": "Some of these results are doubtful; see the notes after them.", "values": {"surface_energy_J_per_m2": 0.31, "ionisation_energy_eV": 5.21, "electron_affinity_eV": 1.62, "ionisation_energy_hse06_eV": 5.49, "electron_affinity_hse06_eV": 1.19, "gap_at_face_eV": 3.6, "tensile_surface_stress_averaged_over_directions_N_per_m": 0.0, "outer_atoms_move_out_from_slab_middle_A": {"H": -0.8}, "moment_within_spheres_of_topmost_atoms_μB": {"Fe": 3.42}, "their_moment_within_spheres_in_the_crystal_μB": {"Fe": 3.44}}, "structure": {"cell": {"a": 5.739, "b": 7.355, "c": 7.246, "beta": 113.65}, "sites": [["Na", "2e", 0.3718, 0.25, 0.7986], ["Fe", "2a", 0, 0, 0], ["H", "4f", 0.3037, 0.5913, 0.3807], ["H", "4f", 0.4311, 0.0685, 0.3113], ["S", "2e", 0.8442, 0.25, 0.3039], ["O", "2e", 0.1061, 0.25, 0.4527], ["O", "2e", 0.6621, 0.25, 0.4071], ["O", "4f", 0.2143, 0.5859, 0.8274], ["O", "4f", 0.3399, 0.5469, 0.2681], ["F", "2e", 0.1197, 0.25, 0.9704]], "relaxed_in": "r²SCAN+U (U = 2.5 eV on Fe)", "starting_structure": "a calculated one from the Materials Project", "slab": {"atoms": 84, "thickness_A": 15.8, "surface_cell": {"a": 7.25, "b": 7.36, "gamma": 90.0}}}, "ground_state": {"method": "r²SCAN+U", "program": "dft", "energy_above_hull_meV_per_atom": 0, "magnetic_order": "antiferromagnetic"}, "notes_on_the_results": {"notes": ["Relaxing moves H atoms by up to 1.0 Å, so the values are of a face that has rearranged, and may no longer end as it was cut.", "In HSE06 the crystal and the slab may have their open shells in different states, so its band edges are less sure."]}, "run_times": {"this_property": ["The learned potential PET-OMat, first guess at the structure, which DFT may not use (28 atoms): 11 s on 4 vCPUs (AMD EPYC).", "The learned potential PET-OMat, screening and relaxations of candidate slabs, 4 runs: from 3.1 min (at most 96 atoms, 1 face) to 14 min (at most 200 atoms, 6 faces) on 16 vCPUs (AMD EPYC), summing to 31 min.", "r²SCAN+U relaxation in a fixed cell, 9 runs (spin-polarised): from 40 s (28 atoms, 42 k-points, 6 steps) to 9.2 min (84 atoms, 6 k-points, cell with vacuum, 15 steps) on 16 vCPUs (AMD EPYC), summing to 29 min.", "r²SCAN+U single point, 12 runs (spin-polarised): from 12 s (28 atoms, 45 k-points) to 2.1 min (140 atoms, 6 k-points, cell with vacuum) on 16 vCPUs (AMD EPYC), summing to 8.5 min.", "r²SCAN+U single point with band energies, 5 runs (spin-polarised): from 9 s (28 atoms, 24 k-points, bands at 1 k-point) to 5.3 min (140 atoms, 6 k-points, bands at 17 k-points, cell with vacuum) on 16 vCPUs (AMD EPYC), summing to 10 min.", "HSE06 single point with band energies (28 atoms, 24 k-points, bands at 4 k-points, spin-polarised): 53 s on 16 vCPUs (AMD EPYC).", "HSE06 single point, 2 runs (56 atoms, spin-polarised, cell with vacuum): 53 min (4 k-points) and 59 min (6 k-points) on 16 vCPUs (AMD EPYC).", "HSE06 single point, unfinished (84 atoms, 4 k-points, spin-polarised, cell with vacuum): 5.2 h on 16 vCPUs (AMD EPYC).", "Together these used 134 vCPU-hours.", "These runs were for 3 cuts of its faces together."]}}